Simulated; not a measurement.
{"formula": "TlIO3", "space_group": "R3m", "property": "Seebeck coefficient against doping and temperature", "of": {"carriers": "holes"}, "method": {"name": "Boltzmann equation at a constant relaxation time, on HSE06's bands with spin–orbit coupling, as our own script fitted them to its levels and r²SCAN's", "program": "The DFT code and BoltzTraP2 26.3.1", "known_error": "In our only tests with gaps over 1 eV in r²SCAN, on three oxides and TiCoSb, whose gaps reach 2.2 eV, it fell short of all 14 measured coefficients, typically by a third."}, "notes": ["BoltzTraP2 interpolated the bands from 169 k-points that symmetry leaves distinct, and misses further points near the edges by about 1 meV.", "Each mass is that of one parabolic band with as many holes and the same conductivity or Seebeck coefficient.", "The values without an axis are for grains of all orientations side by side.", "While one sign of carrier conducts, the coefficient depends on how the relaxation time changes with energy, and not on its length. The second set of values has scattering in proportion to the density of states, which in doped crystals missed measurements by more, nearly always falling short, and sometimes had the wrong sign.", "Doping only moves the Fermi level in the static crystal's bands, which is crude at 10²¹ per cm³. Phonon drag and polarons are left out, and whether the crystal can be so doped or so heated isn't calculated.", "The remaining notes are on the crystal's structure and ground state.", "The gap in r²SCAN is typically 20 to 30% too narrow, by our tests.", "With spin–orbit coupling a gap in r²SCAN is usually too narrow, so it needn't be nearer the real one than the gap without."], "structure": {"cell": {"a": 6.311, "c": 8.069}, "sites": [["Tl", "3a", 0, 0, 0], ["I", "3a", 0, 0, 0.4894], ["O", "9b", 0.186, 0.814, 0.2609]], "relaxed_in": "r²SCAN", "starting_structure": "a calculated one from the Materials Project"}, "values": {"net_doping_per_cm3": [1e+18, 1e+19, 1e+20, 1e+21], "seebeck_coefficient_microvolt_per_K": {"300 K": [532, 334, 148, 68], "600 K": [635, 438, 249, 134], "900 K": [724, 526, 334, 181]}, "seebeck_coefficient_with_scattering_by_density_of_states_microvolt_per_K": {"300 K": [502, 304, 113, -16], "600 K": [568, 370, 175, 15], "900 K": [622, 424, 228, 59]}, "seebeck_coefficient_by_axis_microvolt_per_K": {"a": {"300 K": [542, 345, 157, 72], "600 K": [647, 450, 260, 139], "900 K": [735, 537, 344, 186]}, "c": {"300 K": [515, 318, 132, 57], "600 K": [610, 413, 225, 119], "900 K": [699, 501, 310, 167]}}, "conductivity_over_relaxation_time_1e18_per_ohm_m_s": {"300 K": [0.019, 0.19, 2.0, 18], "600 K": [0.019, 0.19, 1.9, 17], "900 K": [0.017, 0.17, 1.7, 15]}, "conductivity_over_relaxation_time_by_axis_1e18_per_ohm_m_s": {"a": {"300 K": [0.018, 0.18, 2.0, 21], "600 K": [0.02, 0.2, 2.0, 19], "900 K": [0.018, 0.18, 1.8, 17]}, "c": {"300 K": [0.022, 0.22, 2.1, 14], "600 K": [0.019, 0.19, 1.8, 13], "900 K": [0.015, 0.15, 1.4, 11]}}, "fermi_level_below_the_valence_band_top_eV": {"300 K": [-0.1, -0.04, 0.04, 0.24], "600 K": [-0.25, -0.13, 0.0, 0.2], "900 K": [-0.44, -0.26, -0.07, 0.15]}, "conductivity_mass_in_electron_masses": {"300 K": [1.5, 1.5, 1.4, 1.5], "600 K": [1.5, 1.5, 1.5, 1.7], "900 K": [1.6, 1.6, 1.7, 1.9]}, "seebeck_mass_in_electron_masses": {"300 K": [1.3, 1.3, 1.3, 2.3], "600 K": [1.5, 1.5, 1.6, 2.6], "900 K": [2.0, 2.0, 2.1, 2.7]}, "highest_power_factor_over_relaxation_time_1e10_W_per_m_K2_s": {"300 K": 8.5, "600 K": 31, "900 K": 49}, "doping_at_that_power_factor_per_cm3": {"300 K": 1e+21, "600 K": 1e+21, "900 K": 1e+21}, "seebeck_coefficient_at_that_power_factor_microvolt_per_K": {"300 K": 68, "600 K": 134, "900 K": 181}, "with_a_coefficient_of_at_least_100_microvolt_per_K": {"highest_power_factor_over_relaxation_time_1e10_W_per_m_K2_s": {"300 K": 4.5}, "doping_at_that_power_factor_per_cm3": {"300 K": 1e+20}, "seebeck_coefficient_at_that_power_factor_microvolt_per_K": {"300 K": 127}}, "gap_of_these_bands_eV": 3.54}, "ground_state": {"method": "r²SCAN", "program": "dft", "energy_above_hull_meV_per_atom": 0, "magnetic_order": "none"}, "notes_on_the_results": {"notes": ["The bands are r²SCAN's, corrected by a fit to HSE06's own levels at 60 k-points. Near the edges the fit misses a point that is left out of it by about 3 meV, on average.", "The bands have a gap of 3.54 eV, against a gap of 2.85 eV in r²SCAN with spin–orbit coupling.", "Within 0.3 eV of their top, the valence bands have maxima at a point near k = (0.02, 0.92, 0.5) (one valley, in one spin–orbit branch) and at the zone-boundary point k = (0.5, 0, 0.5) (3 valleys, 0.26 eV lower). Here k is in the reciprocal axes of the conventional cell. Valleys with a barrier of under 15 meV between them count as one. Where the coupling parts the spins, a valley that is named for a point may lie beside it.", "The highest power factor is sought among the dopings of 10¹⁷ to 10²¹ per cm³ that give the coefficient the carriers' own sign, and leave the Fermi level within 0.5 eV of the gap. At 300, 600 and 900 K it is still rising at one of those limits. At 300 K its coefficient is under 100 μV/K in size, so the carriers' own conduction of heat would leave a poor thermoelectric."]}, "run_times": {"this_property": ["r²SCAN+SOC single point with band energies, 5 runs (5 atoms, 108 k-points): from 7 s (bands at 13 k-points) to 16 s (bands at 58 k-points) on 4 vCPUs (AMD EPYC), summing to 52 s.", "r²SCAN+SOC single point with band energies (5 atoms, 108 k-points, bands at 91 k-points): 8 s on 16 vCPUs (AMD EPYC).", "Gaussian-process model of a hybrid's correction to the bands, 3 runs: 1 to 2 s each on 4 vCPUs (Intel Xeon), summing to 5 s.", "HSE06+SOC single point with band energies, 2 runs (5 atoms, 54 k-points, light settings): 46 s (bands at 20 k-points) and 58 s (bands at 28 k-points) on 16 vCPUs (AMD EPYC).", "BoltzTraP2, band interpolation and Boltzmann transport (5 atoms, 10 bands, 169 irreducible k-points): 18 s on 4 vCPUs (Intel Xeon).", "BoltzTraP2, band interpolation and search for valleys (5 atoms, 10 bands, 169 irreducible k-points): 14 s on 4 vCPUs (Intel Xeon).", "Together these used 36 vCPU-minutes."]}}